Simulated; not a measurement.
{"material": "amorphous Si₅₈Al₁₆Ti₁₅B₁₁ oxide", "nominal_atomic_percent": {"Al": 5.58, "B": 3.84, "O": 65.1, "Si": 20.24, "Ti": 5.24}, "how_its_cells_were_made": "The learned potential PET-MAD-S 1.6 cooled 6 melts of about 100 atoms (starting temperature 4300 to 4500 K) at 120 K/ps, with its pressure corrected to DFT's, to 45% of their starting temperature, and then to 300 K in a few ps. VASP, in r²SCAN+rVV10 without spin, then relaxed each glass's atoms and volume at 0 K. Springs kept the hot anions from pairing. So fast a quench leaves more disorder than a real glass has, and the composition may really crystallise or unmix.", "cell": "Number 6 of 6. One cell's values scatter about the glass's.", "atoms_in_the_cell": {"Al": 4, "B": 4, "O": 64, "Si": 20, "Ti": 6}, "structure": {"method": "A learned potential's quench, last relaxed in r²SCAN+rVV10 by our DFT code.", "cubic_cell_side_angstrom": 10.857, "positions_angstrom": {"Al": [[10.25, 9.77, 1.56], [7.75, 1.61, 6.04], [2.61, 10.73, 2.47], [9.22, 3.32, 8.58]], "B": [[0.46, 10.16, 6.39], [6.75, 5.65, 3.12], [3.9, 2.07, 9.66], [7.35, 5.17, 10.03]], "O": [[5.17, 7.92, 8.99], [9.4, 9.63, 3.04], [4.41, 1.1, 8.84], [9.86, 7.28, 8.81], [4.26, 10.7, 1.88], [3.93, 5.84, 5.3], [4.08, 3.37, 9.25], [8.11, 6.09, 7.38], [0.65, 2.54, 0.5], [6.22, 9.5, 3.16], [1.7, 7.4, 4.87], [3.38, 4.26, 1.18], [10.78, 6.17, 3.5], [6.32, 10.25, 9.55], [10.23, 7.06, 6.1], [2.53, 9.95, 4.0], [3.64, 0.74, 5.74], [10.49, 10.64, 7.36], [0.89, 5.02, 5.63], [3.9, 5.72, 8.21], [0.94, 2.47, 5.53], [8.43, 4.5, 9.58], [6.9, 1.96, 9.83], [10.82, 0.8, 3.47], [3.98, 8.87, 5.81], [9.22, 9.75, 9.36], [8.57, 4.95, 5.23], [6.83, 6.94, 2.81], [9.87, 3.29, 3.61], [1.6, 6.19, 1.31], [5.47, 1.08, 3.88], [3.27, 9.71, 10.3], [4.42, 3.18, 5.11], [8.53, 8.76, 7.07], [6.23, 5.52, 9.34], [1.33, 10.03, 1.29], [10.61, 3.7, 7.66], [1.01, 0.42, 9.89], [6.0, 1.44, 6.48], [10.81, 9.75, 5.21], [10.06, 5.1, 1.25], [6.1, 4.81, 6.32], [8.05, 3.24, 7.19], [8.37, 2.99, 1.13], [9.75, 0.47, 0.73], [8.7, 0.47, 5.11], [3.99, 6.43, 10.73], [7.46, 2.72, 4.65], [0.9, 8.73, 9.76], [4.31, 7.63, 3.07], [9.86, 8.39, 0.58], [3.26, 1.8, 10.83], [7.97, 0.52, 7.61], [2.04, 4.9, 9.86], [2.28, 1.63, 2.7], [9.56, 1.95, 9.64], [7.4, 5.47, 0.53], [6.79, 0.68, 1.56], [1.79, 10.11, 6.64], [5.71, 8.37, 0.88], [2.32, 3.73, 7.4], [1.24, 3.97, 2.64], [5.77, 4.97, 3.71], [7.91, 4.8, 2.83]], "Si": [[10.74, 1.37, 10.57], [9.01, 10.15, 7.8], [1.7, 9.93, 10.47], [5.67, 0.09, 2.62], [5.73, 8.12, 2.48], [3.03, 4.42, 8.64], [5.02, 4.67, 5.13], [9.81, 10.59, 4.25], [0.92, 3.72, 6.59], [8.55, 4.59, 1.25], [2.75, 5.51, 0.36], [0.49, 5.37, 2.21], [8.48, 3.79, 4.12], [4.86, 6.38, 9.33], [10.15, 8.48, 9.86], [9.19, 7.28, 7.31], [4.89, 1.63, 5.28], [0.42, 6.43, 5.04], [2.98, 10.15, 5.53], [7.68, 4.76, 6.58]], "Ti": [[6.19, 0.89, 8.56], [2.33, 2.76, 1.24], [7.95, 1.42, 0.38], [0.65, 2.44, 3.75], [3.48, 7.5, 4.72], [5.03, 9.18, 10.27]]}}, "density": {"method": "The volume that VASP's r²SCAN+rVV10 gave after the learned potential's quench.", "known_error": "It was 4% from the measured density (root mean square) in 45 oxide glasses and dense films.", "g_per_cm3": 2.63}, "thermal_conductivity": {"method": "Calculated by the harmonic theory of Allen and Feldman, in r²SCAN+rVV10 without spin, by our plane-wave PAW DFT code. That relaxed the cell's atoms again at its volume, to 0.003 eV/Å, and found its force constants by perturbation theory, at 500 eV and Γ. They were interpolated to 4×4×4 wavevectors, with the long-ranged forces of the Born charges. A mode's diffusivity sums its couplings to the others by the heat flux, and we gave that sum's delta function a Gaussian's standard deviation of 1.5 meV, which is four spacings of the lower half of the modes. The modes have Bose–Einstein statistics, and the structure is frozen at every temperature. Anharmonicity, the long free paths of sound waves, any electrons' heat and a film's interfaces are left out.", "known_error": "It usually reads low, and it failed its check on films. For about 55 bulk oxide glasses at room temperature, it gave a median 0.8 of the measured value, and 0.65 to 1.1 for eight in ten. About a quarter of those were measured as diffusivities, which we multiplied by our own heat capacities. For 19 oxide and nitride films the median was 0.8 too, but that range was 0.5 to 1.6, and it predicted the changes between one laboratory's films no better than assuming none. In–Zn and In–Ga–Zn oxides read 0.45 to 0.75, and no oxide of Hf or Zr could be checked. Other temperatures are nearly unchecked, and the cold values can be much lower still, as Si₃N₄'s was at 100 K.", "at_300_k_w_per_m_k": 0.8, "along_x_y_and_z_at_300_k_w_per_m_k": [0.802, 0.808, 0.788], "by_temperature_w_per_m_k": {"100 K": 0.388, "150 K": 0.544, "200 K": 0.655, "250 K": 0.737, "300 K": 0.8, "400 K": 0.886, "500 K": 0.941, "600 K": 0.977}}, "dielectric_response": {"method": "Perturbation theory in r²SCAN+rVV10 by our DFT code, on a shifted 2×2×2 mesh, with the ions' part from the harmonic modes at Γ. One soft mode can dominate that part in a cell.", "known_error": "These weren't themselves checked against measurements. In 356 oxide cells both constants were a median 2% above those of a method in VASP, whose static constant erred by about 25% against measured oxides. That one was 1.6 to 1.8 times too high for five of nine films with much La or Zr, and only 0.4 to 0.6 of the four highest measured constants, those of Nb₂O₅, SrTa₂O₆, LaLuO₃ and a bismuth borate.", "electronic_dielectric_constant": 2.67, "static_dielectric_constant": 5.83, "mean_born_charges_e": {"Al": 2.82, "B": 2.31, "O": -1.76, "Si": 3.41, "Ti": 4.02}}, "run_times": ["r²SCAN+rVV10 relaxation, perturbation theory with a field and Allen–Feldman sums in our DFT code (98 atoms): 459 s on 16 vCPUs (AMD EPYC)."]}